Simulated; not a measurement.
{"formula": "Ca2Zn3In5", "space_group": "Ibam", "property": "orbital make-up of the electronic states", "method": {"name": "r²SCAN, with Löwdin's projections of the states", "program": "our DFT code", "known_error": "In our tests on 61 crystals, our DFT code and VASP agreed within 0.05 eV on a centre and 1 point on a share nine times in ten, but another choice of orbitals often changes a share by 10 to 60% of itself, and typically moves a centre by 0.1 eV, or by 0.3 for an early metal's d and 0.7 for a metal's p."}, "notes": ["Our DFT code projects the states on free atoms' orbitals, made orthogonal by Löwdin's method, and our own script averages over energy, so counts and shares are approximate.", "A shell's centre is the mean energy of the middle 80% of its filled states, over all its element's atoms, and its marks are the means around their 10% and 90% points. Its count includes its share of the bonds, so a formally empty shell has one too.", "In our tests against measurement (in arXiv:1505.05245 and arXiv:2007.11150), r²SCAN put the d states of Zn and Cd 1.6 to 3.2 eV too high.", "Energies are from the Fermi level, and states are counted down to −17 eV. A shell may have gaps between its marks, so its centre is a mean and needn't be a level. Weight in a distant band can pull a mark far out, and the centre too.", "Densities of states are of both spins, and are converged to about 5%, except beside narrow peaks and in dips. Those at the Fermi level are averaged over about 0.1 eV, so beside a steep edge they take in its tail.", "The rest of the states lies in shells that aren't named, such as most elements' outer s, or in no orbital, as between the atoms. Most metals' empty p shells aren't projected on, so their neighbours' counts and shares take in part of that weight.", "The empty d shell of Ca is projected on for the shares, and not for the counts.", "The d shell of Ca is wide enough to take in part of the neighbours' states, so its weight at the Fermi level can be too high.", "These states are calculated without spin–orbit coupling, which would split In 5p."], "structure": {"cell": {"a": 12.049, "b": 12.455, "c": 6.257}, "sites": [["Ca", "8j", 0.257, 0.1307, 0], ["Zn", "4a", 0, 0, 0.25], ["Zn", "8j", 0.1389, 0.3749, 0], ["In", "4b", 0.5, 0, 0.25], ["In", "8g", 0, 0.2492, 0.25], ["In", "8j", 0.1472, 0.8893, 0]], "relaxed_in": "r²SCAN", "starting_structure": "a guess, made by putting other elements into a known structure and scaling its cell"}, "values": {"filled_shells": {"Zn 3d": {"electrons_per_atom": 10.0, "centre_eV": -7.62, "lower_mark_eV": -7.8, "upper_mark_eV": -7.4}, "In 5s": {"electrons_per_atom": 1.3, "centre_eV": -5.78, "lower_mark_eV": -8.9, "upper_mark_eV": -2.0}, "In 5p": {"electrons_per_atom": 2.8, "centre_eV": -2.82, "lower_mark_eV": -7.1, "upper_mark_eV": -0.6}}, "states_at_the_fermi_level_per_eV_per_atom": 0.28, "mean_states_per_eV_per_atom_in_ranges_from_the_fermi_level": {"−1.5 to 0 eV": 0.41, "−0.3 to 0 eV": 0.31, "0 to 0.3 eV": 0.24, "0 to 1.5 eV": 0.3}, "shares_at_the_fermi_level_percent": {"In 5p": 58, "Ca 3d": 20, "In 5s": 7, "Zn 3d": 1, "the rest": 13}, "states_at_the_fermi_level_per_eV_per_atom_of_its_element": {"Ca 3d": 0.28, "Zn 3d": 0.008, "In 5s": 0.041, "In 5p": 0.33}}, "ground_state": {"method": "r²SCAN", "program": "our DFT code", "energy_above_hull_meV_per_atom": 45, "magnetic_order": "none"}, "notes_on_the_results": {"notes": ["Within 1.5 eV of the Fermi level the density of states, per eV and atom and averaged over about 0.1 eV, is highest (0.57) at +1.45 eV. Within 1.5 eV of the Fermi level it is lowest (0.16) at +0.55 eV."]}, "run_times": {"this_property": ["Our DFT code, r²SCAN single point with density of states, 2 runs (20 atoms, 7×7×7 k-mesh, 12×12×12 k-mesh for the density of states): 3.6 to 4.6 min each on 16 vCPUs (Intel Xeon).", "Of these, the runs added for the analysis of the shells (methods run: r²SCAN) used 58 vCPU-minutes.", "Of these, the runs added for the analysis of the Fermi level (methods run: r²SCAN) used 73 vCPU-minutes.", "A calculation may also rest on runs that weren't added for it."]}}